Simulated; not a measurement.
{"material": "amorphous Si₃N₄", "defect": "Pb in place of Si", "method": "These results are calculated by density functional theory, in the hybrid HSE06 unless a key names another functional. The film is modelled by 6 periodic cells, with no surface, which were chosen from 32 for a low energy, a wide gap and few dangling bonds. First learned NEP potentials quenched them from the melt at about 20 K/ps and a chosen density, with springs against gas molecules, and the learned PET-MAD-S 1.6 annealed those. r²SCAN then aged each by keeping whichever of over 100 local disturbances lowered it, and r²SCAN+rVV10 relaxed it to zero stress. Plain r²SCAN then relaxed its atoms once more. Each site is a random Si atom of a cell. The film only relaxes about the defect, and isn't melted or annealed with it, so an impurity that was there during growth may be bonded otherwise. Our plane-wave PAW DFT code relaxed each charge at fixed volume and spin, first in r²SCAN (500 eV) from distorted starts and from the neighbouring charges' structures, and then in HSE06 (450 eV) from the best of those, at Γ. Spin–orbit coupling and zero-point motion are left out. Charged cells have Kumagai and Oba's correction, and vertical levels that of Gake et al., both in our own code, with the film's dielectric constants from perturbation theory in r²SCAN, at Γ in one to three of its cells.", "known_error": "In our tests, mostly on vacancies, H and main-group guests in oxides and nitrides, a site's thermodynamic level in HSE06 moved by 0.05 eV in VASP at the same structures (root mean square), by 0.2 in a cell four times as large, and by 0.2 with 60% more starts, which moved a mean of six sites by 0.1. Most hardly moved, and a few by 1 eV or more. Those starts moved HSE06's vertical levels by 0.4 eV, and formation energies in both HSE06 and r²SCAN by 0.2, apart from two sites in Si₃N₄. Where we compared them, HSE06's gaps of such cells lay from about 1.5 eV under measured ones (SiO₂ and AlN) to about 1 over (Nb₂O₅), so whether a level near an edge is in a real film's gap isn't settled.", "check_against_measurements": "We found no measured level of an identified defect in an amorphous nitride. In HSE06, eleven vertical levels in amorphous oxides were 0.9 eV from measured absorption, photoemission and detrapping energies (root mean square), which misses our bar of 0.6, though an absorption also has the attraction that these leave out. The error in a change was 1.2 eV, against 2.1 for predicting none. HSE06's thermodynamic levels in two silicate glasses failed against redox potentials in melts: under 80% of pairs were in order, and changes were worse than predicting none. A melt compensates each charge and these cells don't, and the errors follow the defect's charge, by about 1 eV for each unit.", "definitions": "A level is the Fermi level at which two relaxed charges are equal in energy, whatever barrier lies between them. A vertical level keeps the atoms of its first charge, and has no attraction between electron and hole. Each method's edges are its own highest filled and lowest empty levels of the same cell with nothing added. They can be tail states, and they and the film's own traps can lie on the miscoordinated atoms that a fast quench leaves. U is the level at which a charge gains an electron less that at which it loses one. It is given only at sites where every carrier is on or beside the defect, and the spin on the Pb changes in both steps with no bond between anions made or broken, so its mean needn't be the difference of the mean levels. A carrier counts as spread if under about half of it lies in a sphere of 15 atoms' volume. So small a cell can't hold a shallow, hydrogen-like state. A state with no unpaired electron is spin-restricted. Each method has its own state of each charge, which is the lowest that it found, except that one with a spread carrier has to be 0.7 eV lower to count, and one with a carrier trapped elsewhere 0.5 eV. Charges that weren't tried can be lower, as the film itself can trap further carriers. A bond is any contact within 0.45 Å of the covalent radii's sum that no third atom bridges at over 80°. Formation energies have the Fermi level at the method's own valence edge, and exchange atoms with fcc Pb and Si. They leave out what the glass itself gained, where undoing the defect shows a gain. If the Pb held all the change, its formal valence would be the charge plus 4. An atom's spin or share is that in its Voronoi cell.", "charges_tried": ["+1", "0", "−1", "−2"], "site": "3 of 6", "place_angstrom": [8.7, 0.21, 4.36], "bonds_of_the_Si_that_was_there_in_r2scan": "N at 1.68, N at 1.68, N at 1.70, N at 1.71 Å", "the_host_cells_atoms_by_number_of_bonds_in_r2scan": {"N": {"2": 2, "3": 58, "4": 4}, "Si": {"4": 46, "5": 2}}, "structure_before_relaxing_made_from_the_r2scan_host": {"lattice_angstrom": [[10.363, -0.041, -0.136], [-0.044, 10.863, -0.003], [-0.137, -0.004, 10.615]], "positions_angstrom": {"N1": [3.04, 2.51, 8.43], "N2": [-0.09, 9.05, 1.24], "N3": [1.96, 9.87, 6.26], "N4": [-0.07, 11.38, 4.75], "N5": [0.28, 3.41, 8.57], "N6": [6.81, 1.57, 6.49], "N7": [0.49, 6.35, 8.91], "N8": [5.92, 7.85, 3.99], "N9": [4.31, 0.57, 6.84], "N10": [3.05, 3.86, 4.14], "N11": [4.93, 1.54, 4.39], "N12": [10.06, 4.34, 0.41], "N13": [9.51, 6.53, 1.94], "N14": [2.11, 1.58, 4.83], "N15": [7.26, 5.48, 0.38], "N16": [8.99, 7.84, 4.51], "N17": [4.69, 0.67, 9.92], "N18": [4.78, 9.0, 10.05], "N19": [0.64, 0.8, 7.42], "N20": [9.69, 5.72, 6.24], "N21": [2.15, 7.24, 5.91], "N22": [6.83, 2.34, 9.8], "N23": [4.6, 6.34, 0.4], "N24": [0.63, 3.12, 2.92], "N25": [9.13, 1.8, 0.97], "N26": [2.05, 4.66, 6.71], "N27": [8.69, 7.51, 9.84], "N28": [7.23, 5.23, 6.66], "N29": [8.1, 3.93, 2.38], "N30": [4.66, 8.51, 6.81], "N31": [4.69, 3.41, 6.43], "N32": [3.4, 6.92, 8.5], "N33": [0.88, 5.75, 4.14], "N34": [4.54, 5.79, 5.53], "N35": [4.69, 3.61, 0.44], "N36": [1.81, 2.39, 0.62], "N37": [10.05, 8.76, 7.19], "N38": [7.55, 8.2, 1.79], "N39": [2.55, 10.18, 0.77], "N40": [6.65, 3.65, 4.76], "N41": [8.69, -0.62, 2.88], "N42": [6.31, 1.79, 1.8], "N43": [3.6, 1.41, 2.37], "N44": [8.1, 1.71, 3.92], "N45": [7.56, 7.81, 6.54], "N46": [8.73, 0.95, 8.56], "N47": [0.87, 8.62, 3.64], "N48": [9.04, 2.95, 6.47], "N49": [3.75, 7.38, 2.89], "N50": [0.96, 0.48, 2.42], "N51": [7.62, 5.99, 4.08], "N52": [3.59, 9.48, 4.52], "N53": [2.67, 10.45, 8.66], "N54": [5.63, 10.14, 2.57], "N55": [8.56, 5.0, 8.76], "N56": [6.17, 7.05, 8.76], "N57": [2.23, 7.42, 0.35], "N58": [7.39, 10.55, 0.2], "N59": [5.56, 5.2, 2.7], "N60": [2.22, 4.71, 9.71], "N61": [8.18, 10.38, 5.86], "N62": [0.71, 9.08, 9.41], "N63": [2.53, 4.99, 1.76], "N64": [6.62, 9.94, 8.14], "Si65": [9.86, 1.98, 7.73], "Si66": [3.51, 10.14, 10.1], "Si67": [7.54, 6.21, 9.46], "Si68": [3.42, 2.16, 3.93], "Si69": [7.61, 0.29, 7.33], "Si70": [-0.07, 7.1, 3.56], "Si71": [3.61, 1.02, 8.36], "Si72": [1.25, 0.56, 5.87], "Si73": [4.93, 6.43, 3.76], "Si74": [6.28, 8.32, 7.52], "Si75": [5.98, 10.22, 9.72], "Si76": [1.0, 5.84, 5.91], "Si77": [5.22, 0.94, 2.8], "Si78": [3.81, 9.92, 6.21], "Si79": [7.52, 7.58, 3.44], "Si80": [2.05, 8.69, 4.9], "Si81": [7.75, 2.52, 5.39], "Si82": [1.98, 3.71, 8.28], "Si83": [2.07, 6.41, 9.5], "Si84": [8.74, 4.54, 7.14], "Si85": [10.15, 4.77, 9.37], "Si86": [2.92, 3.82, 0.46], "Si87": [9.01, 7.86, 0.9], "Si88": [2.27, 0.89, 1.43], "Si89": [0.0, 9.91, 2.71], "Si90": [6.99, 4.6, 3.44], "Si91": [5.61, 5.08, 0.93], "Si92": [0.8, 1.6, 3.7], "Si93": [5.21, 1.77, 6.05], "Si94": [1.71, 4.5, 3.22], "Si95": [7.26, 9.9, 1.81], "Si96": [1.07, 9.98, 7.97], "Si97": [3.63, 7.11, 6.8], "Si98": [0.2, 2.86, 1.2], "Si99": [5.88, 4.57, 6.0], "Si100": [3.42, 4.32, 5.73], "Si101": [7.94, 2.22, 2.23], "Si102": [5.66, 2.2, 0.15], "Si103": [3.22, 6.58, 1.46], "Si104": [8.75, 5.05, 1.27], "Si105": [8.83, 8.81, 6.04], "Si106": [4.71, 7.31, 9.63], "Si107": [1.38, 8.93, 0.37], "Si108": [10.0, 7.84, 8.69], "Si109": [8.15, 6.4, 5.68], "Si110": [8.03, 1.26, 10.16], "Si111": [4.7, 8.87, 3.36], "Pb112": [8.7, 0.21, 4.36]}}, "gap_in_hse06_ev": 4.19, "gap_in_r2scan_ev": 3.3, "levels": [{"charges": "+1/0", "above_valence_edge_in_hse06_ev": 0.26, "below_conduction_edge_in_hse06_ev": 3.93, "above_valence_edge_in_r2scan_ev": -0.2, "notes_on_hse06": ["Here the spin changes on the atoms beside the Pb, and hardly on the Pb itself."]}, {"charges": "0/−1", "above_valence_edge_in_hse06_ev": 1.8, "below_conduction_edge_in_hse06_ev": 2.39, "above_valence_edge_in_r2scan_ev": 0.95, "notes_on_hse06": ["Here the spin changes on the atoms beside the Pb, and hardly on the Pb itself."]}, {"charges": "−1/−2", "above_valence_edge_in_hse06_ev": 1.4, "below_conduction_edge_in_hse06_ev": 2.79, "above_valence_edge_in_r2scan_ev": 0.81, "notes_on_hse06": ["Here the spin changes on the atoms beside the Pb, and hardly on the Pb itself."]}, {"charges": "0/−2", "above_valence_edge_in_hse06_ev": 1.6, "below_conduction_edge_in_hse06_ev": 2.59, "above_valence_edge_in_r2scan_ev": 0.88}], "vertical_levels": [{"from_charge": "+1", "to_charge": "0", "above_valence_edge_in_hse06_ev": 2.15, "below_conduction_edge_in_hse06_ev": 2.03}, {"from_charge": "−1", "to_charge": "−2", "above_valence_edge_in_hse06_ev": 2.97, "below_conduction_edge_in_hse06_ev": 1.21}], "states_in_hse06": [{"charge": "+1", "unpaired_electrons": 1, "carriers": "on or beside the defect", "lowest_of_the_charges_tried_at_fermi_levels": "below 0.26 eV", "formation_energy_in_r2scan_ev": 7.27, "correction_included_in_hse06_ev": 0.37, "bonds_of_the_added_Pb": "N at 2.28, N at 2.44, N at 2.56 Å", "new_bonds_between_anions": ["N4–N61 at 1.51 Å"], "atoms_with_most_spin": [{"atom": "N41", "spin": 0.67, "from_the_added_atom_angstrom": 2.4, "bonds": "Si at 1.80, Si at 1.80, Pb at 2.44 Å"}, {"atom": "N38", "spin": 0.27, "from_the_added_atom_angstrom": 3.5, "bonds": "Si at 1.73, Si at 1.77, Si at 1.91 Å"}], "other_minima": [{"uncorrected_energy_over_this_in_hse06_ev": -0.4, "unpaired_electrons": 1, "carriers": "some trapped elsewhere in the film"}], "unpaired_electrons_tried_in_either_method": [1], "starts": {"HSE06": 4, "r²SCAN": 26}, "largest_force_ev_per_angstrom": 0.025, "relaxed_positions_of_atoms_that_moved_over_0.15_angstrom": {"N1": [3.41, 2.56, 8.68], "N4": [-0.43, 10.41, 5.35], "N5": [0.46, 3.39, 8.64], "N6": [6.91, 1.43, 6.28], "N8": [5.92, 7.86, 3.82], "N10": [2.91, 3.74, 4.24], "N11": [4.69, 1.49, 4.43], "N13": [9.3, 6.58, 2.01], "N14": [1.58, 1.53, 4.83], "N17": [4.62, 0.64, 9.78], "N22": [6.57, 2.42, 9.65], "N24": [0.59, 3.23, 2.82], "N25": [9.05, 1.91, 0.89], "N37": [10.21, 8.62, 7.25], "N38": [7.52, 8.45, 1.76], "N40": [6.82, 3.5, 4.72], "N41": [8.48, -0.68, 2.89], "N42": [6.67, 1.26, 2.34], "N43": [3.4, 1.41, 2.44], "N44": [8.92, 1.86, 3.92], "N45": [7.65, 7.96, 6.43], "N46": [8.72, 1.14, 8.65], "N50": [0.68, 0.54, 2.57], "N54": [5.29, 10.1, 2.36], "N58": [7.29, 10.72, 0.09], "N61": [8.67, 10.53, 6.03], "Si68": [3.09, 2.03, 4.03], "Si69": [7.8, 0.37, 7.42], "Si72": [1.04, 0.36, 5.92], "Si77": [5.04, 0.93, 2.81], "Si79": [7.55, 7.54, 3.27], "Si81": [8.03, 2.43, 5.31], "Si82": [2.15, 3.75, 8.37], "Si88": [2.06, 0.89, 1.54], "Si89": [-0.16, 9.9, 2.86], "Si92": [0.27, 1.8, 3.7], "Si95": [7.03, 10.3, 1.76], "Si99": [5.98, 4.52, 5.9], "Si101": [8.1, 2.18, 2.34], "Si102": [5.09, 2.46, -0.74], "Si105": [9.15, 8.85, 5.95], "Si110": [7.83, 1.45, 10.15], "Si111": [4.58, 8.8, 3.23], "Pb112": [6.87, -0.6, 4.72]}}, {"charge": "0", "unpaired_electrons": 0, "lowest_of_the_charges_tried_at_fermi_levels": "above 0.26 eV and below 1.60 eV", "formation_energy_in_r2scan_ev": 7.06, "bonds_of_the_added_Pb": "N at 2.17, N at 2.54 Å", "new_bonds_between_anions": ["N38–N41 at 1.54 Å"], "unpaired_electrons_tried_in_either_method": [0, 2], "starts": {"HSE06": 1, "r²SCAN": 23}, "largest_force_ev_per_angstrom": 0.021, "relaxed_positions_of_atoms_that_moved_over_0.15_angstrom": {"N1": [3.45, 2.61, 8.68], "N3": [2.12, 9.82, 6.45], "N4": [0.25, 9.93, 4.89], "N5": [0.47, 3.36, 8.6], "N6": [6.88, 1.45, 6.31], "N8": [5.92, 7.88, 3.82], "N10": [2.92, 3.74, 4.24], "N11": [4.68, 1.51, 4.46], "N14": [1.6, 1.54, 4.84], "N22": [6.59, 2.45, 9.7], "N26": [2.21, 4.67, 6.77], "N34": [4.71, 5.64, 5.29], "N37": [10.21, 8.66, 7.24], "N38": [7.8, 8.62, 2.01], "N40": [6.87, 3.48, 4.69], "N41": [8.38, -1.0, 2.76], "N42": [6.67, 1.29, 2.38], "N43": [3.41, 1.43, 2.45], "N44": [8.94, 1.78, 3.91], "N45": [7.65, 7.98, 6.41], "N46": [8.71, 1.11, 8.65], "N47": [1.06, 8.29, 3.37], "N50": [0.7, 0.5, 2.57], "N53": [2.54, 10.57, 8.8], "N54": [5.28, 10.12, 2.38], "N58": [7.26, 10.72, 0.12], "N61": [8.54, 10.52, 6.13], "Si68": [3.09, 2.04, 4.04], "Si69": [7.74, 0.3, 7.43], "Si72": [1.13, 0.27, 5.85], "Si77": [5.03, 0.94, 2.86], "Si80": [1.81, 8.78, 4.9], "Si81": [8.04, 2.36, 5.32], "Si82": [2.17, 3.76, 8.35], "Si88": [2.06, 0.88, 1.56], "Si89": [0.0, 9.78, 3.0], "Si92": [0.3, 1.77, 3.69], "Si95": [6.96, 10.47, 1.8], "Si97": [3.44, 7.34, 6.95], "Si99": [6.0, 4.51, 5.85], "Si101": [8.14, 2.19, 2.36], "Si102": [5.11, 2.48, -0.74], "Si105": [9.27, 9.0, 5.88], "Si110": [7.85, 1.44, 10.14], "Si111": [4.54, 8.81, 3.27], "Pb112": [6.84, -0.64, 4.86]}}, {"charge": "−1", "unpaired_electrons": 1, "carriers": "on or beside the defect", "formation_energy_in_r2scan_ev": 8.01, "correction_included_in_hse06_ev": -0.03, "bonds_of_the_added_Pb": "N at 2.18, N at 2.46, N at 2.56 Å", "atoms_with_most_spin": [{"atom": "N41", "spin": 0.72, "from_the_added_atom_angstrom": 2.5, "bonds": "Si at 1.80, Si at 1.90, Pb at 2.46 Å"}, {"atom": "N38", "spin": 0.23, "from_the_added_atom_angstrom": 3.6, "bonds": "Si at 1.74, Si at 1.75, Si at 1.91 Å"}], "unpaired_electrons_tried_in_either_method": [1], "starts": {"HSE06": 1, "r²SCAN": 28}, "largest_force_ev_per_angstrom": 0.026, "relaxed_positions_of_atoms_that_moved_over_0.15_angstrom": {"N1": [3.46, 2.6, 8.69], "N2": [-0.18, 9.13, 1.34], "N3": [2.14, 9.82, 6.46], "N4": [0.27, 9.93, 4.92], "N5": [0.48, 3.36, 8.6], "N6": [6.9, 1.46, 6.32], "N10": [2.93, 3.73, 4.23], "N11": [4.7, 1.49, 4.45], "N13": [9.36, 6.53, 1.92], "N14": [1.63, 1.54, 4.85], "N22": [6.6, 2.41, 9.7], "N26": [2.21, 4.67, 6.76], "N32": [3.35, 7.03, 8.61], "N34": [4.72, 5.62, 5.28], "N37": [10.23, 8.65, 7.24], "N38": [7.53, 8.42, 1.78], "N40": [6.88, 3.48, 4.68], "N41": [8.49, -0.71, 2.97], "N42": [6.7, 1.24, 2.37], "N43": [3.44, 1.41, 2.45], "N44": [8.97, 1.81, 3.93], "N45": [7.67, 7.99, 6.42], "N46": [8.72, 1.11, 8.66], "N47": [1.05, 8.32, 3.36], "N50": [0.72, 0.5, 2.58], "N53": [2.54, 10.56, 8.81], "N54": [5.3, 10.09, 2.39], "N58": [7.29, 10.69, 0.14], "N61": [8.56, 10.52, 6.16], "Si68": [3.12, 2.03, 4.04], "Si69": [7.74, 0.3, 7.45], "Si72": [1.15, 0.27, 5.86], "Si77": [5.07, 0.9, 2.84], "Si80": [1.81, 8.79, 4.89], "Si81": [8.05, 2.37, 5.33], "Si82": [2.18, 3.76, 8.35], "Si88": [2.08, 0.87, 1.57], "Si89": [-0.06, 9.81, 3.02], "Si92": [0.32, 1.78, 3.69], "Si95": [7.06, 10.27, 1.82], "Si97": [3.42, 7.38, 6.97], "Si99": [6.01, 4.5, 5.84], "Si101": [8.14, 2.15, 2.36], "Si102": [5.12, 2.46, -0.72], "Si105": [9.28, 9.0, 5.88], "Si107": [1.3, 8.93, 0.53], "Si109": [8.21, 6.52, 5.61], "Si110": [7.86, 1.41, 10.17], "Si111": [4.56, 8.81, 3.29], "Pb112": [6.89, -0.63, 4.84]}}, {"charge": "−2", "unpaired_electrons": 0, "carriers": "on or beside the defect", "lowest_of_the_charges_tried_at_fermi_levels": "above 1.60 eV", "formation_energy_in_r2scan_ev": 8.82, "correction_included_in_hse06_ev": 0.23, "bonds_of_the_added_Pb": "N at 2.17, N at 2.31, N at 2.61 Å", "unpaired_electrons_tried_in_either_method": [0, 2], "starts": {"HSE06": 1, "r²SCAN": 41}, "largest_force_ev_per_angstrom": 0.027, "relaxed_positions_of_atoms_that_moved_over_0.15_angstrom": {"N2": [-0.25, 9.12, 1.34], "N3": [2.16, 9.87, 6.47], "N4": [0.25, 9.94, 4.94], "N6": [6.9, 1.49, 6.35], "N10": [2.93, 3.72, 4.24], "N11": [4.68, 1.46, 4.49], "N14": [1.56, 1.56, 4.85], "N26": [2.17, 4.75, 6.72], "N32": [3.31, 7.08, 8.61], "N34": [4.71, 5.63, 5.25], "N37": [10.25, 8.67, 7.25], "N38": [7.45, 8.15, 1.67], "N39": [2.44, 10.17, 0.93], "N40": [6.84, 3.49, 4.66], "N41": [8.39, -0.67, 2.99], "N42": [6.32, 1.75, 2.0], "N43": [3.39, 1.38, 2.49], "N44": [8.87, 1.87, 3.89], "N45": [7.68, 7.99, 6.42], "N47": [1.03, 8.37, 3.34], "N50": [0.67, 0.5, 2.6], "N53": [2.62, 10.58, 8.86], "N54": [5.41, 10.12, 2.41], "N61": [8.56, 10.52, 6.18], "Si66": [3.45, 10.21, 10.27], "Si68": [3.08, 2.02, 4.07], "Si69": [7.73, 0.31, 7.45], "Si70": [0.0, 7.01, 3.44], "Si72": [1.13, 0.29, 5.89], "Si77": [5.03, 0.93, 2.84], "Si80": [1.8, 8.84, 4.88], "Si81": [8.01, 2.4, 5.32], "Si88": [2.03, 0.85, 1.6], "Si89": [-0.18, 9.84, 3.02], "Si92": [0.24, 1.79, 3.68], "Si97": [3.37, 7.44, 6.98], "Si99": [5.99, 4.52, 5.82], "Si105": [9.29, 9.01, 5.9], "Si107": [1.27, 8.92, 0.56], "Si109": [8.22, 6.52, 5.6], "Pb112": [6.95, -0.6, 4.79]}}]}